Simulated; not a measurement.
{"formula": "La8ZnBi5", "space_group": "I-4", "property": "electric field gradients and quadrupole couplings", "method": {"name": "r²SCAN+rVV10", "program": "dft", "known_error": "In our tests on 74 crystals, none a known magnet or with a U, 83 quadrupole couplings lay typically 10% from the measured ones, but small ones can be far off, and in four salts with nearly degenerate d orbitals Fe's Mössbauer splittings were mostly 1.6 to 3 times too large."}, "notes": ["The gradients are for atoms at rest. Vzz is the tensor's principal value of largest size. A coupling is the size of eQVzz/h, for the isotope's tabulated quadrupole moment Q (Stone, IAEA, INDC(NDS)-0833, 2021, and for Bi arXiv:2503.19488). A site's number counts its element's sites in the structure's order. The gradients are calculated with harder PAW data than usual, which can change the gradients at elements other than Bi by about a tenth.", "Spin–orbit coupling is left out, which can move the gradients at and beside Bi. In our tests it moved some heavy elements' by next to nothing, and Bi's in Bi₂Se₃ by over half.", "The gradients are those of the magnetic state, whose order, uneven filling of the orbitals or slight distortion can give a site a gradient or an asymmetry that the structure's symmetry forbids. Where it makes a site's atoms differ, the largest is given. An NQR line leaves out the hyperfine field of that order, which would split it."], "caution": "Some of these results are doubtful; see the notes after them.", "values": {"sites": {"La1": {"Vzz_1e21_V_per_m2": 5.18, "asymmetry": 0.92, "isotope": "139La", "quadrupole_coupling_size_MHz": 25.8, "highest_NQR_line_MHz": 5.03}, "La2": {"Vzz_1e21_V_per_m2": -5.86, "asymmetry": 0.11, "isotope": "139La", "quadrupole_coupling_size_MHz": 29.2, "highest_NQR_line_MHz": 6.25}, "Zn": {"Vzz_1e21_V_per_m2": -2.0, "asymmetry": 0.0, "isotope": "67Zn", "quadrupole_coupling_size_MHz": 5.89, "highest_NQR_line_MHz": 1.77}, "Bi1": {"Vzz_1e21_V_per_m2": 17.9, "asymmetry": 0.0, "Vzz_axis": "along c", "isotope": "209Bi", "quadrupole_coupling_size_MHz": 183, "highest_NQR_line_MHz": 30.4}, "Bi2": {"Vzz_1e21_V_per_m2": 13.1, "asymmetry": 0.64, "Vzz_axis": "at 83° to its shortest bond (to La)", "isotope": "209Bi", "quadrupole_coupling_size_MHz": 134, "highest_NQR_line_MHz": 21.5}}}, "structure": {"cell": {"a": 9.707, "c": 9.904}, "sites": [["La", "8g", 0.0719, 0.3074, 0.9484], ["La", "8g", 0.0728, 0.1782, 0.299], ["Zn", "2a", 0, 0, 0], ["Bi", "2c", 0, 0.5, 0.25], ["Bi", "8g", 0.1189, 0.2515, 0.6225]], "relaxed_in": "r²SCAN+rVV10", "starting_structure": "a calculated one from the Alexandria database"}, "ground_state": {"method": "r²SCAN+rVV10", "program": "dft", "energy_above_hull_meV_per_atom": 47, "magnetic_order": "ferromagnetic", "kind_of_order_is_decided_in_this_method": false}, "notes_on_the_results": {"notes": ["By Löwdin's projections, Bi1's p orbital along the axis of Vzz holds 1.26 electrons, and the two across it 1.25 each on average; Bi2's p orbital along the axis of Vzz holds 1.25 electrons, and the two across it 1.26 each on average. These counts move charge from anions to cations, so they compare only between sites with like neighbours, and to about 0.03 electron. In our tests an imbalance of under 0.2 electron followed the gradient poorly.", "At La1, La2 and Zn, a coarser mesh of k-points may change the gradient by up to a quarter, or by 0.04 × 10²¹ V/m² where it is small.", "Where the asymmetry is near 1, Vzz's sign and axis say little.", "The remaining notes are on the crystal's structure and ground state.", "The magnetic order is undecided, since the lowest states are too close to rank with confidence. DFT often gives a metal weak moments that the real one lacks, so this one's may not be real."]}, "run_times": {"this_property": ["r²SCAN+rVV10 single point with electric field gradients, 2 runs (14 atoms, spin-polarised, 800 eV cutoff): 4.5 min (192 k-points) and 14 min (500 k-points) on 16 vCPUs (AMD EPYC).", "r²SCAN+rVV10 single point (14 atoms, 192 k-points, spin-polarised): 2.5 min on 16 vCPUs (AMD EPYC).", "Together these used 5.6 vCPU-hours."]}}